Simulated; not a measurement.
{"formula": "Sr2Rh4CuSn3", "space_group": "P-4m2", "property": "electric field gradients and quadrupole couplings", "method": {"name": "r²SCAN", "program": "dft", "known_error": "In our tests on 74 crystals, 83 quadrupole couplings of various elements lay typically 10% from the measured ones, and within 25% four times in five, though small ones can be far off."}, "notes": ["The gradients are for atoms at rest. Vzz is the tensor's principal value of largest size. A coupling is the size of eQVzz/h, for the isotope's tabulated quadrupole moment Q (Stone, IAEA, INDC(NDS)-0833, 2021). A site's number counts its element's sites in the structure's order.", "Spin–orbit coupling is left out, which can move the gradients at and beside Sn. In our tests it moved some heavy elements' by next to nothing, and Bi's in Bi₂Se₃ by over half."], "caution": "Some of these results are doubtful; see the notes after them.", "structure": {"cell": {"a": 4.437, "c": 10.742}, "sites": [["Sr", "2g", 0, 0.5, 0.2556], ["Rh", "1a", 0, 0, 0], ["Rh", "1b", 0.5, 0.5, 0], ["Rh", "2g", 0, 0.5, 0.6263], ["Cu", "1c", 0.5, 0.5, 0.5], ["Sn", "1d", 0, 0, 0.5], ["Sn", "2g", 0, 0.5, 0.8709]], "relaxed_in": "r²SCAN", "starting_structure": "a calculated one from the Alexandria database"}, "values": {"sites": {"Sr": {"Vzz_1e21_V_per_m2": 0.8, "asymmetry": 0.32, "isotope": "87Sr", "quadrupole_coupling_size_MHz": 5.9, "highest_NQR_line_MHz": 0.975}, "Rh1": {"Vzz_1e21_V_per_m2": 2.96, "asymmetry": 0.0}, "Rh2": {"Vzz_1e21_V_per_m2": 3.22, "asymmetry": 0.0}, "Rh3": {"Vzz_1e21_V_per_m2": 3.77, "asymmetry": 0.64}, "Cu": {"Vzz_1e21_V_per_m2": -0.2, "asymmetry": 0.0, "Vzz_axis": "along c", "isotope": "63Cu", "quadrupole_coupling_size_MHz": 1.06, "highest_NQR_line_MHz": 0.53}, "Sn1": {"Vzz_1e21_V_per_m2": -4.28, "asymmetry": 0.0}, "Sn2": {"Vzz_1e21_V_per_m2": -7.85, "asymmetry": 0.08}}}, "ground_state": {"method": "r²SCAN", "program": "dft", "energy_above_hull_meV_per_atom": 23, "magnetic_order": "none"}, "notes_on_the_results": {"notes": ["By Löwdin's projections, Cu's d orbitals hold 9.74 electrons, and dxy + dx²−y² − (dxz + dyz)/2 − dz² is −0.03, with z along the axis of Vzz. These counts move charge from anions to cations, so they compare only between sites with like neighbours, and to about 0.03 electron. A positive imbalance makes Vzz more positive, but uneven p orbitals, which aren't counted, often outweigh it.", "At Sr, Rh1, Rh2, Rh3, Sn1 and Sn2, a coarser mesh of k-points may change the gradient by up to a quarter, or by 0.04 × 10²¹ V/m² where it is small."]}, "run_times": {"this_property": ["r²SCAN single point with electric field gradients (10 atoms, 1,960 k-points): 32 s on 16 vCPUs (AMD EPYC).", "r²SCAN single point with electric field gradients (10 atoms, 864 k-points): 58 s on 4 vCPUs (AMD EPYC).", "r²SCAN single point (10 atoms, 432 k-points): 45 s on 4 vCPUs (AMD EPYC).", "Together these used 15 vCPU-minutes."]}}